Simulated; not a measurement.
{"formula": "Ba6AuZn2N", "space_group": "P2_1/c", "property": "Bader charges", "method": {"name": "r²SCAN, with Bader's analysis of the density", "program": "our DFT code", "known_error": "In our tests on over 100 crystals, our DFT code's and VASP's mean charges of an element differed by 0.01 e in the median, and by about 0.3 e at most, in perchlorates, where our DFT code's match a calculation with all the electrons."}, "notes": ["A Bader charge is not an oxidation state: in a salt it's usually smaller, and in an alloy it also counts how the atoms share the space.", "Our own script averages the atoms' charges, and gives any maximum of the density on a bond between two like atoms of a non-metal or metalloid to those atoms.", "Electrons between the atoms, as in an electride, count as an atom's unless the density has a maximum there.", "The values leave out spin–orbit coupling."], "caution": "The crystal's structure or ground state is in some doubt; see the notes after the results.", "structure": {"cell": {"a": 7.894, "b": 8.504, "c": 13.764, "beta": 123.78}, "sites": [["Ba", "4e", 0.1575, 0.1741, 0.4444], ["Ba", "4e", 0.282, 0.7169, 0.4469], ["Ba", "4e", 0.3834, 0.0256, 0.2726], ["Au", "2a", 0, 0, 0], ["Zn", "4e", 0.212, 0.0878, 0.7487], ["N", "2d", 0.5, 0, 0.5]], "relaxed_in": "r²SCAN", "starting_structure": "a calculated one from the Alexandria database"}, "values": {"mean_charges_e": {"Ba": 1.05, "Au": -1.29, "Zn": -1.57, "N": -1.87}, "mean_basin_volumes_Å3": {"Ba": 35.4, "Au": 42.7, "Zn": 54.0, "N": 20.8}}, "ground_state": {"method": "r²SCAN", "program": "our DFT code", "energy_above_hull_meV_per_atom": 57, "magnetic_order": "antiferromagnetic"}, "notes_on_the_results": {"notes": ["The remaining notes are on the crystal's structure and ground state.", "Only some starts reach its moments, and DFT often gives such a metal moments that the real one lacks, so this one's may not be real."]}, "run_times": {"this_property": ["Our DFT code, r²SCAN single point with Bader charges, 2 runs (20 atoms, 120 k-points, spin-polarised): 3.9 to 14 min each on 16 vCPUs (AMD EPYC)."]}}